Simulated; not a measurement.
{"formula": "Fe2P2O7", "space_group": "P-1", "property": "vacancy", "of": {"defect": "O vacancy", "site": ["O", "1a", 0, 0, 0], "charge": 0}, "method": {"name": "r²SCAN+U (U = 2.5 eV on Fe) supercell, relaxed in a fixed cell", "program": "dft", "known_error": ""}, "notes": ["It is in an antiferromagnetic supercell of 110 atoms that repeats every 11.2 Å.", "With a U, the energy of elemental O has a shift that is fitted to measured formation enthalpies.", "In the compound the chemical potential of O is at most its element's, and wherever it is lower, the vacancy costs less by as much.", "Only the neutral defect was calculated, though in a crystal with a gap a charged one may cost less.", "An element's sites are numbered in the order in which the structure lists them.", "The remaining notes are on the crystal's structure and ground state.", "In our tests on oxides, the gap in r²SCAN with a U missed measured ones by 0.5 eV on average, and was about as often too wide as too narrow.", "r²SCAN+U can choose the wrong magnetic order, or give one to a crystal that really has none."], "caution": "Some of these results are doubtful; see the notes after them.", "structure": {"cell": {"a": 4.503, "b": 5.253, "c": 5.525, "alpha": 103.7, "beta": 97.93, "gamma": 99.09}, "sites": [["Fe", "2i", 0.4826, 0.318, 0.6991], ["P", "2i", 0.0914, 0.784, 0.7868], ["O", "1a", 0, 0, 0], ["O", "2i", 0.2126, 0.3812, 0.3698], ["O", "2i", 0.2757, 0.9351, 0.6355], ["O", "2i", 0.2786, 0.6223, 0.9195]], "relaxed_in": "r²SCAN+U (U = 2.5 eV on Fe)", "starting_structure": "a measured one from the Crystallography Open Database"}, "values": {"formation_energy_with_its_atom_put_in_its_element_eV": 4.17, "element_as": "O₂'s fitted energy", "change_of_net_moment_muB": 0.0}, "ground_state": {"method": "r²SCAN+U", "program": "dft", "energy_above_hull_meV_per_atom": 0, "magnetic_order": "antiferromagnetic"}, "notes_on_the_results": {"notes": ["Of the sites that DFT relaxed, the cheapest is O1.", "Relaxing moves the nearest atoms: 2 P by 0.43 Å inwards. The distances that shorten by 0.4 Å or more, to under 3.6 Å, are 1 P–P from 3.16 to 2.30 Å, 6 O–P from 3.87 to 3.15 Å and 4 O–O from 4.28 to 3.58 Å.", "The crystal's gap in r²SCAN+U is 3.49 eV, and the vacancy leaves no level deep in it, and no free electrons or holes. Its filled levels lie up to about 0.1 eV above the valence band, so any electrons that it frees lie there or lower.", "Taken as a simple anion's, the vacancy frees two electrons. A U can hold them on single atoms, so relaxations were started with them on chosen atoms, and with none chosen. In the lowest, no single atom with a U takes up much of them. Every start ended in that state. Other placements may be lower.", "A learned potential (PET-OMat) gave DFT its first guesses, and found no other low minimum by pushing the atoms around this vacancy. Also relaxed: O3, 0.48 eV higher (its largest move is O's 0.52 Å and its shortest new contact is Fe–O at 2.75 Å); O2, 0.66 eV higher (its largest move is O's 0.39 Å); O4, 0.69 eV higher (its largest move is O's 0.48 Å)."]}, "run_times": {"this_property": ["The learned potential PET-OMat, relaxations of a supercell with a vacancy (109 atoms, 4 defect positions): 4.9 min on 16 vCPUs (AMD EPYC).", "r²SCAN+U relaxation in a fixed cell, 16 runs (8 k-points, spin-polarised): from 3.6 min (109 atoms, 7 steps) to 15 min (109 atoms, 16 steps) on 16 vCPUs (AMD EPYC), summing to 1.8 h.", "r²SCAN+U single point, 4 runs (spin-polarised): from 9 s (22 atoms, 40 k-points) to 3.9 min (110 atoms, 18 k-points) on 16 vCPUs (AMD EPYC), summing to 7.3 min.", "Together these used 32 vCPU-hours.", "Its runs, timed or not, include those on the perfect crystal, but not any shared ones behind its element's energy."]}}